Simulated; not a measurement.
{"formula": "LaRhAg", "space_group": "Pmma", "property": "optical response and colour of a metal", "method": {"name": "r²SCAN", "program": "dft", "known_error": "In our tests on 21 metals, its reflectance near 633 nm missed the measured one by 4 percentage points in the median, but by 19 to 28 in copper, TiN and AuAl₂, and in an earlier test by 38 in VN."}, "notes": ["The spectrum is that of independent particles, without local fields or spin–orbit coupling. The free electrons' damping isn't calculated, but taken as 0.1 eV. The transitions between bands are smeared by 0.1 eV, and their lifetimes, which would smooth peaks and dips, are left out.", "A reflectance is a flat surface's at normal incidence, and the colour is that of its mirror reflection in daylight. They and ε are means over polarisations. The film is free-standing and has that mean ε, and the sunlight is AM1.5G. The sphere is far smaller than the wavelength, and a value for a range is a mean over photon energy. The dip is the lowest clear local minimum from 390 to 750 nm, and its place is only rough.", "r²SCAN puts the filled d bands of Ag too high, so any transitions from them begin too low, in a true metal by some tenths of an eV. r²SCAN misplaces the f levels of La, so the transitions from or to them are unreliable.", "The lowest plasmon is taken as the first energy at which ε₁ rises through zero with an ε₂ under 2, or under 5 if that zero is sharp. The strongest peak of energy loss can lie far higher. Over 8 eV ε₁ often grazes zero, so the plasmon can be many eV wide, and another zero could have counted. Its energy hasn't been tested against measurement."], "structure": {"cell": {"a": 4.201, "b": 3.86, "c": 8.73}, "sites": [["La", "2e", 0.25, 0, 0.1986], ["Rh", "2f", 0.25, 0.5, 0.9074], ["Ag", "2f", 0.25, 0.5, 0.5968]], "relaxed_in": "r²SCAN", "starting_structure": "a calculated one from the Alexandria database"}, "values": {"unscreened_plasma_energy_of_free_electrons_eV": 3.43, "least_unscreened_plasma_energy_over_polarisations_eV": 3.11, "polarisation_of_plasmon_and_onset": "along a", "lowest_plasmon_eV": 10.58, "interband_onset_eV": null, "reflectance_percent": {"450 nm": 49, "550 nm": 54, "633 nm": 54, "650 nm": 55}, "permittivity_at_633_nm": {"ε1": -0.08, "ε2": 21}, "dip_in_reflectance": {"wavelength_nm": 410, "reflectance_percent": 46}, "interband_ε2": {"0.5 eV": 36, "0.75 eV": 30, "1 eV": 27, "1.25 eV": 24, "1.5 eV": 27, "2 eV": 20, "3 eV": 12, "5 eV": 6.1}, "plasmonic_quality_−ε1/ε2_at_633_nm": 0.0, "colour_CIELAB": {"L*": 78, "a*": -1, "b*": 5, "C*": 5}, "sunlight_absorbed_by_an_opaque_piece_percent": 45, "daylight_through_a_10_nm_film_percent": 24, "width_of_hyperbolic_range_eV": 0.0, "absorption_of_a_small_sphere_in_water_um2_per_um3": {"400 to 700 nm": 17, "700 to 1350 nm": 5.0}, "mean_interband_ε2_from_800_to_2500_nm": 28}, "ground_state": {"method": "r²SCAN", "program": "dft", "energy_above_hull_meV_per_atom": 93, "magnetic_order": "none"}, "notes_on_the_results": {"notes": ["The free electrons' plasma energy is 3.43 eV (4.0 along a, 3.1 along b and 3.1 along c). The plasmon is given for light polarised along a, where the crystal conducts best. That polarisation's ε₁ first rises through zero at 1.09 eV, but with an ε₂ of 23 that is too damped to count as a plasmon. The lowest zero that is sharp, or has little loss, is the plasmon at 10.58 eV.", "For light polarised along a, the ε₂ of the transitions between bands is already over 1 at 0.3 eV, the lowest energy that is looked at, so no onset is given. A clear window, in which it stays under 1 just above the plasmon, is looked for only where the plasmon lies under 5 eV.", "At 633 nm, by axis, ε is 0.38 + 20i along a, 0.59 + 23i along b and −1.2 + 19i along c.", "The absorption of a small sphere of it in water has no strong, clear peak between 0.5 and 5 eV, but rises to 76 μm² per μm³ by 5 eV. The sphere's plasmon needs ε₁ near −3.5 and a small ε₂.", "From 0.51 eV to 1.08 eV, ε₁ is negative for one polarisation and positive for another, and that is the widest of several such stretches. But to count as hyperbolic it has to be larger in size than ε₂ in both, and no such range is 0.05 eV wide. Within that stretch it comes nearest at 0.82 eV, where ε is −12 + 31i along a, 8.9 + 23i along b and 2.1 + 36i along c."]}, "run_times": {"this_property": ["r²SCAN single point with independent-particle optics (6 atoms, 432 k-points, 216-point k-mesh for the optics, 123 bands, k·p interpolation between the k-points): 2.4 min on 4 vCPUs (Intel Xeon)."]}}